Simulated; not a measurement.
{"formula": "C14H12O8SZn", "space_group": "P2/c", "property": "band gap", "method": {"name": "HSE06, without phonons or spin–orbit coupling, but for the values that name the coupling", "program": "dft", "known_error": "In our tests on crystals other than halides to which it gave 4 to 6 eV, HSE06 missed 14 measured band gaps by 0.4 eV on average, nearly always too narrow, and 28 edges of absorption by as much, either way."}, "notes": ["Coordinates of k are in the reciprocal axes of the conventional cell."], "structure": {"cell": {"a": 13.032, "b": 4.922, "c": 12.026, "beta": 116.23}, "sites": [["Zn", "2e", 0, 0.0423, 0.25], ["H", "4g", 0.0712, 0.2388, 0.6028], ["H", "4g", 0.0992, 0.4001, 0.7302], ["H", "4g", 0.1357, 0.3251, 0.1149], ["H", "4g", 0.2879, 0.0094, 0.2502], ["H", "4g", 0.3236, 0.4887, 0.9057], ["H", "4g", 0.4751, 0.1747, 0.039], ["C", "4g", 0.1346, 0.3642, 0.4292], ["C", "4g", 0.2117, 0.2976, 0.1014], ["C", "4g", 0.2222, 0.4341, 0.0053], ["C", "4g", 0.2958, 0.118, 0.176], ["C", "4g", 0.316, 0.3846, 0.981], ["C", "4g", 0.39, 0.0762, 0.1524], ["C", "4g", 0.4008, 0.2065, 0.0555], ["O", "4g", 0.0711, 0.229, 0.6854], ["O", "4g", 0.0688, 0.2531, 0.4659], ["O", "4g", 0.1287, 0.3059, 0.3223], ["O", "4g", 0.4567, 0.2917, 0.8245], ["S", "2f", 0.5, 0.8542, 0.25]], "relaxed_in": "r²SCAN+rVV10", "starting_structure": "a measured one from the Crystallography Open Database"}, "values": {"band_gap_eV": 4.37, "gap_type": "direct", "valence_top_at": "zone-boundary point k = (0, 0.5, 0)", "conduction_bottom_at": "zone-boundary point k = (0, 0.5, 0)", "least_direct_gap_eV": 4.37, "band_gap_with_spin_orbit_eV": 4.37}, "ground_state": {"method": "r²SCAN+rVV10", "program": "dft", "energy_above_hull_meV_per_atom": 194, "band_gap_eV": 3.61, "magnetic_order": "none"}, "notes_on_the_results": {"notes": ["Spin–orbit coupling doesn't change the gap in r²SCAN on this structure, and so is taken not to change HSE06's."]}, "run_times": {"this_property": ["HSE06 single point with band energies (72 atoms, 12 k-points, bands at 6 k-points): 34 s on 32 vCPUs (AMD EPYC).", "r²SCAN single point, 2 runs (72 atoms): 9 s (16 k-points) and 18 s (60 k-points) on 16 vCPUs (AMD EPYC).", "r²SCAN single point with band energies, 3 runs (72 atoms, 16 k-points): from 13 s (bands at 11 k-points) to 27 s (bands at 47 k-points) on 16 vCPUs (AMD EPYC), summing to 57 s.", "r²SCAN+SOC single point with band energies (72 atoms, 16 k-points, with a search for the band edges over many further k-points): 33 s on 16 vCPUs (AMD EPYC).", "Together these used 49 vCPU-minutes.", "Of these, the runs added for a study of the band edges with spin–orbit coupling (methods run: r²SCAN, r²SCAN+SOC) used 31 vCPU-minutes.", "A calculation may also rest on runs that weren't added for it."]}}